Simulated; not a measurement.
{"material": "amorphous SiO₂/largely crystalline HfO₂ with an oxide layer of 75% Sm and 25% Ta", "family": "dipole layers between amorphous silica and largely crystalline hafnia", "design": {"dopant": "Sm", "codopant": "Ta", "share": 25}, "added_cations_1e14_per_cm2": {"Sm": 5.44, "Ta": 1.81}, "method": "Learned potentials made this structure. NEP89 quenched the two films, and PET-MAD relaxed them, and then, with every mass set to 25 u, melted the middle of the stack at 5000 K, held it at 3200 K for 4.5 ps, cooled it to 1400 K in 9 ps and then to 100 K, and relaxed it. r²SCAN in our DFT code at 500 eV (PAW, Γ point, dipole correction) then relaxed it for up to 12 steps, towards 0.12 eV/Å. Atoms tagged 0 stayed where the potentials put them, and those tagged 2 moved as one body. The undoped stacks' and crystalline oxides' values were calculated beforehand in our DFT code, with the same PAW files. A threshold shift is the vacuum step of a blank, which is the same stack with a layer of HfO₂, less this stack's. The learned potential is poor for open 4f shells, so it melted Y in place of Sm, and only the DFT relaxation tells the two apart. There Sm is trivalent, with its 4f electrons held in the core, so their levels are left out of the gap.", "check_against_measurements": "This method missed its check: for six elements, differences between mean shifts were 0.32 V off, where 0.25 was allowed and predicting no change gives 0.44. That supports a large change's direction, and not its size. The other quantities are unchecked. No measured shift was compared for Sm.", "limits": "There is no silicon channel, gate metal or fixed charge, and the layer was put at the interface by hand. The potentials have no explicit long-range electrostatics. PET-MAD's energies favour large dipoles more than r²SCAN's do, so it probably exaggerates differences between layers. The slab's free faces can set its gap. The melt's height is fixed by an assumed volume for each oxide, which the added thickness mostly repeats.", "note": "This is one small glass. Its step scatters from glass to glass by 0.6 to 1.2 V, depending on the layer, so only the mean of many is a prediction. A state's shares are as our DFT code divides it among the atoms, and another division would give other shares.", "caution": "Some of these results are doubtful; see the notes after them.", "zero_of_the_shifts": "The blank only adds HfO₂ to HfO₂, which should shift nothing, yet its vacuum step lies 0.26 ± 0.05 V from that of the stack with no layer, for an unknown cause. So the zero of these shifts is unsure by about that much, and those from the blank were mostly more negative than the measured ones.", "threshold_shift_of_all_cells_V": {"mean": -0.351, "standard_error": 0.07, "cells": 128, "mean_from_the_stack_with_no_layer": -0.087}, "r2SCAN": {"vacuum_step_hafnia_less_silica_eV": -1.478, "slab_gap_eV": 4.355, "highest_filled_state_shares": {"O": 0.95, "Si": 0.0, "Hf": 0.05, "Sm": 0.0, "Ta": 0.0}, "lowest_empty_state_shares": {"O": 0.47, "Si": 0.01, "Hf": 0.21, "Sm": 0.17, "Ta": 0.15}, "threshold_shift_V": -0.347, "largest_force_left_eV_per_angstrom": 0.08, "dopants": {"Sm": {"effective_coordination_number": 5.19, "oxygen_bond_angstrom": 2.335, "share_of_its_oxygens_on_Si": 0.59, "share_of_its_oxygens_on_Hf": 0.44}, "Ta": {"effective_coordination_number": 4.75, "oxygen_bond_angstrom": 1.93, "share_of_its_oxygens_on_Si": 0.36, "share_of_its_oxygens_on_Hf": 0.55}}, "Si_O_Si_bridges": 40, "oxygens_on_one_Si": 16, "O_O_bonds": 0}, "structure_from_the_learned_potentials": {"cell_angstrom": [10.5, 10.5, 29.0], "elements": "O Si O O O O O O Si Si O O O Si O O O Si O O Si O O O Si Si O Si Si Si Si O O O O O O Si Si O Si O Si O O O O O Si Si O O O Si O O O Si O O Si O Si O O Si Si O O O O O Hf O O O Hf O O O O O O O O O Hf O Hf O O O O O O O Hf O O O O O Hf O Hf O O O Hf O Hf Hf Hf O O O Hf O Hf Hf O O O Hf Hf O Hf O Hf O O Hf O O O Hf O Hf Hf Hf O Hf O O O Sm Sm Ta O O Sm Sm O O O O O O O O Sm Sm O Ta O O", "tags": "1100001100011111010100011011000110001000100101011100010010010101011010002121112222112222121221221112211112122222121211112112212221221111121221111111111111111111111111", "positions_angstrom": [[1.95, 4.906, 13.909], [0.761, 1.216, 9.261], [7.84, 9.416, 5.589], [8.157, 5.403, 7.379], [1.144, 0.239, 5.836], [3.814, 4.537, 5.576], [6.503, 9.105, 10.405], [6.447, 1.027, 9.732], [5.002, 1.686, 6.112], [2.759, 5.348, 6.539], [5.724, 2.92, 5.366], [5.943, 4.13, 12.063], [4.183, 10.066, 9.571], [3.552, 0.601, 13.625], [3.532, 4.9, 11.616], [5.61, 8.408, 12.753], [7.448, 3.324, 8.887], [9.88, 3.662, 11.008], [1.737, 1.59, 7.958], [2.603, 8.35, 10.96], [8.158, 5.497, 5.751], [0.932, 2.723, 5.638], [3.029, 6.828, 5.958], [9.36, 4.733, 9.847], [9.645, 8.777, 11.726], [9.995, 9.21, 8.642], [9.874, 8.599, 10.143], [0.39, 4.481, 13.781], [6.322, 9.556, 6.155], [4.019, 7.942, 6.573], [8.679, 4.283, 8.429], [5.327, 5.742, 9.921], [7.065, 0.123, 12.664], [1.177, 5.092, 6.438], [6.14, 9.698, 7.773], [0.122, 8.522, 5.593], [3.654, 10.498, 12.115], [4.744, 5.787, 8.435], [5.435, 4.437, 5.82], [9.903, 0.354, 8.691], [4.927, 7.451, 13.824], [5.652, 0.36, 5.495], [0.051, 3.935, 6.216], [7.111, 3.692, 14.532], [9.838, 3.474, 7.611], [4.921, 3.218, 9.832], [8.956, 8.503, 7.629], [1.71, 0.301, 10.237], [3.018, 9.887, 10.714], [6.09, 2.428, 9.021], [4.578, 7.365, 8.01], [5.369, 8.294, 5.742], [9.338, 4.465, 5.262], [6.805, 9.2, 12.002], [8.583, 6.984, 5.351], [2.973, 9.179, 6.483], [0.191, 2.463, 10.208], [1.333, 9.26, 6.44], [5.412, 1.902, 7.657], [9.906, 5.657, 14.426], [9.041, 8.372, 6.007], [3.747, 2.173, 13.607], [1.845, 1.586, 6.338], [9.846, 10.278, 12.377], [5.596, 4.886, 7.382], [4.929, 4.465, 10.879], [5.79, 10.085, 9.325], [3.397, 1.702, 5.929], [0.268, 8.058, 12.688], [3.217, 5.222, 8.122], [0.969, 8.95, 7.996], [6.674, 5.241, 5.122], [6.484, 7.676, 23.452], [9.763, 0.437, 14.935], [10.44, 5.937, 23.826], [1.397, 6.736, 19.495], [8.05, 9.782, 18.366], [4.373, 2.311, 20.067], [2.382, 9.434, 23.873], [5.187, 9.425, 23.822], [2.7, 4.178, 22.049], [10.481, 4.189, 21.862], [1.774, 1.184, 19.23], [8.642, 3.518, 17.124], [2.382, 5.928, 23.867], [7.956, 0.679, 22.061], [6.482, 0.676, 23.449], [7.628, 9.43, 23.879], [3.075, 2.066, 17.957], [10.487, 0.68, 21.865], [4.054, 9.388, 20.233], [10.432, 2.441, 23.816], [2.706, 0.678, 22.058], [1.98, 0.102, 14.013], [5.237, 7.67, 21.864], [7.959, 7.683, 22.068], [5.65, 0.446, 16.428], [4.383, 7.634, 17.776], [9.539, 0.672, 17.996], [5.23, 4.175, 21.856], [2.376, 2.432, 23.868], [4.964, 2.457, 16.822], [5.301, 0.43, 19.721], [6.626, 9.332, 19.823], [5.027, 4.184, 19.669], [10.489, 7.694, 21.873], [0.422, 3.565, 18.468], [7.953, 4.184, 22.056], [3.82, 5.927, 22.339], [7.623, 2.43, 23.867], [9.071, 5.933, 22.352], [1.233, 4.182, 23.445], [1.57, 5.215, 18.268], [5.236, 0.672, 21.861], [9.484, 9.482, 20.104], [5.185, 5.921, 23.818], [5.168, 7.773, 19.679], [9.194, 2.458, 20.197], [10.079, 7.43, 19.581], [9.938, 6.873, 16.213], [5.181, 2.428, 23.815], [10.306, 3.076, 14.328], [4.389, 10.451, 14.875], [1.238, 7.683, 23.456], [1.233, 0.682, 23.45], [4.336, 5.977, 20.209], [3.822, 9.429, 22.344], [7.628, 5.926, 23.877], [9.066, 2.434, 22.342], [9.013, 5.886, 20.235], [10.438, 9.441, 23.836], [3.817, 2.429, 22.338], [6.742, 0.909, 18.362], [6.774, 7.01, 18.616], [0.632, 8.445, 15.385], [6.73, 3.419, 16.505], [1.928, 2.148, 16.457], [6.478, 4.177, 23.444], [10.456, 0.926, 19.754], [9.075, 9.433, 22.356], [2.707, 7.681, 22.061], [8.961, 4.147, 19.035], [6.767, 9.222, 16.891], [7.951, 6.902, 15.853], [6.81, 4.002, 18.872], [2.949, 7.935, 16.075], [2.058, 6.626, 12.08], [0.358, 9.773, 14.031], [5.582, 5.994, 13.726], [4.192, 0.304, 17.961], [8.195, 1.674, 13.611], [7.572, 5.139, 13.17], [8.166, 8.219, 12.149], [3.317, 4.125, 18.449], [5.801, 5.279, 16.548], [3.288, 7.397, 13.783], [0.284, 4.625, 12.05], [9.956, 5.817, 17.935], [5.097, 7.887, 15.384], [8.662, 3.236, 11.989], [4.079, 4.211, 13.697], [10.316, 2.179, 16.427], [1.636, 6.288, 16.587], [6.292, 7.081, 16.805], [7.169, 1.464, 15.658], [9.477, 8.284, 17.779]]}, "structure_after_r2SCAN": {"cell_angstrom": [10.5, 10.5, 29.0], "elements": "O Si O O O O O O Si Si O O O Si O O O Si O O Si O O O Si Si O Si Si Si Si O O O O O O Si Si O Si O Si O O O O O Si Si O O O Si O O O Si O O Si O Si O O Si Si O O O O O Hf O O O Hf O O O O O O O O O Hf O Hf O O O O O O O Hf O O O O O Hf O Hf O O O Hf O Hf Hf Hf O O O Hf O Hf Hf O O O Hf Hf O Hf O Hf O O Hf O O O Hf O Hf Hf Hf O Hf O O O Sm Sm Ta O O Sm Sm O O O O O O O O Sm Sm O Ta O O", "tags": "1100001100011111010100011011000110001000100101011100010010010101011010002121112222112222121221221112211112122222121211112112212221221111121221111111111111111111111111", "positions_angstrom": [[2.097, 4.534, 13.882], [0.788, 1.164, 9.234], [7.84, 9.416, 5.589], [8.157, 5.403, 7.379], [1.144, 0.239, 5.836], [3.814, 4.537, 5.576], [6.531, 9.011, 10.279], [6.446, 0.993, 9.735], [5.002, 1.686, 6.112], [2.759, 5.348, 6.539], [5.724, 2.92, 5.366], [6.109, 4.042, 11.975], [4.175, 10.01, 9.489], [3.562, 0.36, 13.49], [3.651, 4.758, 11.649], [5.503, 8.139, 12.48], [7.448, 3.324, 8.887], [9.963, 3.616, 10.906], [1.737, 1.59, 7.958], [2.548, 8.202, 10.744], [8.158, 5.497, 5.751], [0.932, 2.723, 5.638], [3.029, 6.828, 5.958], [9.417, 4.738, 9.813], [9.567, 8.603, 11.635], [9.995, 9.21, 8.642], [9.829, 8.483, 10.067], [0.566, 4.16, 13.62], [6.322, 9.556, 6.155], [4.019, 7.942, 6.573], [8.679, 4.283, 8.429], [5.334, 5.711, 9.915], [6.949, -0.148, 12.624], [1.177, 5.092, 6.438], [6.14, 9.698, 7.773], [0.122, 8.522, 5.593], [3.633, 10.224, 12.008], [4.744, 5.787, 8.435], [5.435, 4.437, 5.82], [9.903, 0.354, 8.691], [4.941, 7.269, 13.685], [5.652, 0.36, 5.495], [0.051, 3.935, 6.216], [7.196, 3.471, 14.406], [9.838, 3.474, 7.611], [4.926, 3.178, 9.807], [8.956, 8.503, 7.629], [1.702, 0.207, 10.189], [2.991, 9.737, 10.584], [6.103, 2.401, 9.019], [4.578, 7.365, 8.01], [5.369, 8.294, 5.742], [9.338, 4.465, 5.262], [6.745, 8.973, 11.881], [8.583, 6.984, 5.351], [2.973, 9.179, 6.483], [0.26, 2.425, 10.136], [1.333, 9.26, 6.44], [5.412, 1.902, 7.657], [10.095, 5.346, 14.241], [9.041, 8.372, 6.007], [3.995, 1.874, 13.445], [1.845, 1.586, 6.338], [9.776, 10.11, 12.236], [5.596, 4.886, 7.382], [5.029, 4.4, 10.872], [5.784, 10.058, 9.302], [3.397, 1.702, 5.929], [0.194, 7.873, 12.573], [3.217, 5.222, 8.122], [0.969, 8.95, 7.996], [6.674, 5.241, 5.122], [6.662, 7.174, 23.123], [9.733, 0.114, 14.775], [10.618, 5.435, 23.496], [1.579, 6.31, 19.211], [8.172, 9.32, 18.086], [4.472, 1.822, 19.744], [2.56, 8.931, 23.544], [5.365, 8.923, 23.493], [2.879, 3.676, 21.72], [10.659, 3.687, 21.533], [1.834, 0.654, 18.67], [8.825, 3.122, 16.87], [2.561, 5.425, 23.537], [8.135, 0.177, 21.732], [6.661, 0.174, 23.12], [7.807, 8.928, 23.549], [3.25, 1.695, 17.62], [10.666, 0.178, 21.536], [4.2, 8.864, 19.899], [10.611, 1.938, 23.487], [2.884, 0.176, 21.728], [1.945, 0.023, 13.869], [5.416, 7.168, 21.534], [8.137, 7.181, 21.738], [5.807, 0.026, 16.139], [4.604, 7.222, 17.537], [9.609, 0.219, 17.733], [5.408, 3.673, 21.527], [2.555, 1.93, 23.538], [5.118, 2.06, 16.66], [5.38, -0.055, 19.387], [6.768, 8.912, 19.558], [5.183, 3.7, 19.352], [10.667, 7.192, 21.544], [0.638, 3.213, 18.191], [8.131, 3.682, 21.726], [3.999, 5.425, 22.01], [7.802, 1.927, 23.538], [9.249, 5.431, 22.022], [1.411, 3.68, 23.116], [1.762, 4.878, 17.901], [5.414, 0.17, 21.532], [9.642, 8.989, 19.816], [5.364, 5.419, 23.488], [5.411, 7.296, 19.388], [9.392, 1.97, 19.87], [10.244, 6.966, 19.28], [10.133, 6.572, 15.952], [5.36, 1.926, 23.485], [10.444, 2.747, 14.07], [4.308, 10.102, 14.736], [1.417, 7.181, 23.126], [1.412, 0.18, 23.121], [4.562, 5.494, 19.888], [4.0, 8.926, 22.015], [7.807, 5.424, 23.547], [9.244, 1.931, 22.013], [9.173, 5.425, 19.923], [10.617, 8.939, 23.507], [3.995, 1.927, 22.008], [6.824, 0.457, 18.066], [7.041, 6.687, 18.232], [0.7, 8.246, 15.189], [6.888, 3.031, 16.331], [2.226, 2.007, 16.077], [6.657, 3.675, 23.115], [10.6, 0.398, 19.433], [9.253, 8.931, 22.027], [2.885, 7.179, 21.731], [9.188, 3.701, 18.761], [6.995, 8.86, 16.54], [8.08, 6.5, 15.472], [6.984, 3.59, 18.594], [3.089, 8.015, 16.012], [2.11, 6.418, 11.945], [0.385, 9.555, 13.845], [5.679, 5.859, 13.694], [4.273, -0.2, 17.586], [8.249, 1.475, 13.352], [7.773, 5.115, 13.164], [8.106, 7.993, 12.05], [3.467, 3.726, 18.165], [5.877, 4.898, 16.321], [3.314, 7.224, 13.717], [0.472, 4.461, 11.924], [10.14, 5.425, 17.625], [5.236, 7.773, 15.208], [8.755, 3.198, 11.868], [4.286, 3.949, 13.804], [10.548, 1.795, 16.19], [1.778, 6.131, 16.342], [6.426, 6.695, 16.457], [7.232, 1.164, 15.415], [9.633, 7.882, 17.502]]}, "notes_on_the_results": {"known_limit": "Where our DFT code holds a lanthanide's 4f shell in the core, it uses pslibrary's PAW files with an added f projector. That projector was set by agreement with VASP, so a repeat in VASP isn't wholly independent. "}, "run_times": ["melt and quench of 2 cells with the learned potential PET-MAD, 64 runs (166 atoms): 3,091 to 5,809 s each on 4 vCPUs (AMD EPYC, Intel Xeon).", "r²SCAN relaxation in our DFT code, 128 runs (166 atoms): 147 to 1,119 s each on 16 vCPUs (AMD EPYC, Intel Xeon).", "HSE06 single point in our DFT code, 4 runs (166 atoms): 480 to 665 s each on 16 vCPUs (AMD EPYC)."]}